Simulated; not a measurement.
{"formula": "CoPd2S2", "space_group": "Ibam", "property": "electric field gradients and quadrupole couplings", "method": {"name": "r²SCAN", "program": "dft", "known_error": "In our tests on 74 crystals, none a known magnet or with a U, 83 quadrupole couplings lay typically 10% from the measured ones, but small ones can be far off, and in four salts with nearly degenerate d orbitals Fe's Mössbauer splittings were mostly 1.6 to 3 times too large."}, "notes": ["The gradients are for atoms at rest. Vzz is the tensor's principal value of largest size. A coupling is the size of eQVzz/h, for the isotope's tabulated quadrupole moment Q (Stone, IAEA, INDC(NDS)-0833, 2021)."], "caution": "Some of these results are doubtful; see the notes after them.", "values": {"sites": {"Co": {"Vzz_1e21_V_per_m2": 3.05, "asymmetry": 0.47, "Vzz_axis": "at 46° to its shortest bond (to S)", "isotope": "59Co", "quadrupole_coupling_size_MHz": 31.0, "highest_NQR_line_MHz": 6.49}, "Pd": {"Vzz_1e21_V_per_m2": null}, "S": {"Vzz_1e21_V_per_m2": -3.36, "asymmetry": 0.09, "isotope": "33S", "quadrupole_coupling_size_MHz": 5.64, "highest_NQR_line_MHz": 2.83}}}, "structure": {"cell": {"a": 5.784, "b": 10.068, "c": 4.913}, "sites": [["Co", "4a", 0, 0, 0.25], ["Pd", "8j", 0.1168, 0.3795, 0], ["S", "8j", 0.2089, 0.1359, 0]], "relaxed_in": "r²SCAN", "starting_structure": "a calculated one from the Alexandria database"}, "ground_state": {"method": "r²SCAN", "program": "dft", "energy_above_hull_meV_per_atom": 111, "magnetic_order": "antiferromagnetic", "kind_of_order_is_decided_in_this_method": false}, "notes_on_the_results": {"notes": ["In 10²¹ V/m², Vzz comes out as −5.32 (asymmetry 0.05) at Pd. That isn't given as a value, since it's what is left of large parts that cancel, on which our codes have disagreed.", "By Löwdin's projections, Co's d orbitals hold 7.92 electrons, and dxy + dx²−y² − (dxz + dyz)/2 − dz² is +0.09, with z along the axis of Vzz. These counts move charge from anions to cations, so they compare only between sites with like neighbours, and to about 0.03 electron. A positive imbalance makes Vzz more positive, but uneven p orbitals, which aren't counted, often outweigh it.", "At S, a coarser mesh of k-points may change the gradient by up to a quarter, or by 0.04 × 10²¹ V/m² where it is small.", "The gradients are those of the magnetic state, whose order, uneven filling of the orbitals or slight distortion can give a site a gradient or an asymmetry that the structure's symmetry forbids. Where it makes a site's atoms differ, the largest is given. Vzz runs from −3.36 to −3.16 at S. An NQR line leaves out the hyperfine field of that order, which would split it.", "The remaining notes are on the crystal's structure and ground state.", "The magnetic order is undecided, since the lowest states are too close to rank with confidence. DFT often gives a metal weak moments that the real one lacks, so this one's may not be real."]}, "run_times": {"this_property": ["r²SCAN single point with electric field gradients, 2 runs (20 atoms, spin-polarised): 67 s (336 k-points) and 3.5 min (720 k-points) on 16 vCPUs (AMD EPYC).", "r²SCAN single point (20 atoms, 336 k-points, spin-polarised): 1.9 min on 16 vCPUs (AMD EPYC).", "Together these used 1.7 vCPU-hours."]}}